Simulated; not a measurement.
{"material": "amorphous Hf₄₇Si₃₁Zr₂₂ oxide", "nominal_atomic_percent": {"Hf": 15.67, "O": 66.67, "Si": 10.33, "Zr": 7.33}, "how_its_cells_were_made": "The learned potential PET-MAD-S 1.6 cooled 6 melts of about 100 atoms (starting temperature 4000 to 4500 K) at 87 to 99 K/ps, with its pressure corrected to DFT's, to 45% of their starting temperature, and then to 300 K in a few ps. VASP, in r²SCAN+rVV10 without spin, then relaxed each glass's atoms and volume at 0 K. Springs kept the hot anions from pairing. So fast a quench leaves more disorder than a real glass has, and the composition may really crystallise or unmix.", "cells": 6, "density": {"method": "The volume that VASP's r²SCAN+rVV10 gave after the learned potential's quench.", "known_error": "It was 4% from the measured density (root mean square) in 45 oxide glasses and dense films.", "g_per_cm3": 6.32}, "thermal_conductivity": {"method": "Calculated by the harmonic theory of Allen and Feldman, in r²SCAN+rVV10 without spin, by our plane-wave PAW DFT code. That relaxed each cell's atoms again at its volume, to 0.003 eV/Å, and found its force constants by perturbation theory, at 500 eV and Γ. They were interpolated to 4×4×4 wavevectors, with the long-ranged forces of the Born charges. A mode's diffusivity sums its couplings to the others by the heat flux, and we gave that sum's delta function a Gaussian's standard deviation of 1.2 to 1.3 meV, which is four spacings of the lower half of the modes. The modes have Bose–Einstein statistics, and the structure is frozen at every temperature. Anharmonicity, the long free paths of sound waves, any electrons' heat and a film's interfaces are left out.", "known_error": "It usually reads low, and it failed its check on films. For about 55 bulk oxide glasses at room temperature, it gave a median 0.8 of the measured value, and 0.65 to 1.1 for eight in ten. About a quarter of those were measured as diffusivities, which we multiplied by our own heat capacities. For 19 oxide and nitride films the median was 0.8 too, but that range was 0.5 to 1.6, and it predicted the changes between one laboratory's films no better than assuming none. In–Zn and In–Ga–Zn oxides read 0.45 to 0.75, and no oxide of Hf or Zr could be checked. Other temperatures are nearly unchecked, and the cold values can be much lower still, as Si₃N₄'s was at 100 K.", "numerical_tests": "In tests on three to fourteen oxide cells each, other k-points, a higher cutoff or HSE06 moved the value at 300 K by under 2%. Twice the atoms moved Al₂O₃'s by 2%, and SiO₂'s by −1 ± 8%. VASP's force constants, with our own sum, agreed within 3% in two cells.", "at_300_k_w_per_m_k": 0.732, "its_standard_error_over_the_cells": 0.01, "by_cell_at_300_k_w_per_m_k": {"1": 0.739, "2": 0.735, "3": 0.748, "4": 0.769, "5": 0.731, "6": 0.669}, "thermal_diffusivity_at_300_k_mm2_per_s": 0.318, "by_temperature_w_per_m_k": {"100 K": 0.358, "150 K": 0.497, "200 K": 0.601, "250 K": 0.676, "300 K": 0.732, "400 K": 0.804, "500 K": 0.846, "600 K": 0.872}}, "minimum_thermal_conductivity": {"method": "Cahill and Pohl's formula, for comparison, with the speeds of sound from Voigt's averages of VASP's r²SCAN+rVV10 elastic constants. For those a learned potential proposed how the ions follow a strain.", "known_error": "For about 75 oxides and nitrides, the value at 300 K was a median 1.0 times the measured one, and 0.7 to 1.6 for eight in ten. Such cells' Young's moduli average about a fifth under the measured ones, so the speeds are probably a tenth low.", "longitudinal_and_transverse_speeds_km_per_s": [5.02, 2.75], "at_300_k_w_per_m_k": 0.96, "at_high_temperature_w_per_m_k": 1.1}, "thermodynamics": {"method": "Our harmonic sums over the same r²SCAN+rVV10 modes of our DFT code, at constant volume.", "known_error": "They weren't checked against measurements. They leave out anharmonicity, expansion, the glass transition and the configurational entropy.", "heat_capacity_j_per_g_k": {"100 K": 0.145, "150 K": 0.221, "200 K": 0.281, "250 K": 0.328, "300 K": 0.364, "400 K": 0.414, "500 K": 0.444, "600 K": 0.463}, "vibrational_entropy_at_300_k_j_per_k_and_mole_of_atoms": 18.0, "zero_point_energy_mev_per_atom": 79.0}, "vibrations": {"method": "Our sums over the same harmonic r²SCAN+rVV10 modes and Allen–Feldman diffusivities of our DFT code, with the cells pooled. A participation ratio is 1 where all atoms share a mode's energy equally.", "known_error": "They weren't checked against measurements. In four cells of various glasses, VASP's wavenumbers agreed within about 5 cm⁻¹ (root mean square). So small a cell describes the lowest band poorly, and overstates a localised mode's participation ratio.", "columns": ["per cent of the modes", "their mean diffusivity in mm²/s", "per cent of the conductivity at 300 K", "their mean participation ratio at Γ", "per cent of the infrared intensity at Γ, by the Born charges of every cell"], "by_wavenumber_per_cm": {"0 to 100": [7.9, 0.564, 19.7, 0.22, 0.6], "100 to 200": [16.8, 0.365, 26.2, 0.31, 3.8], "200 to 300": [15.1, 0.285, 17.1, 0.38, 10.6], "300 to 400": [13.1, 0.267, 12.5, 0.36, 16.6], "400 to 500": [12.7, 0.267, 10.5, 0.34, 17.2], "500 to 600": [11.1, 0.258, 7.5, 0.3, 14.1], "600 to 700": [6.3, 0.265, 3.6, 0.24, 6.0], "700 to 800": [4.6, 0.175, 1.4, 0.16, 5.0], "800 to 900": [4.0, 0.101, 0.5, 0.1, 7.2], "900 to 1000": [4.4, 0.171, 0.8, 0.12, 9.8], "1000 to 1100": [3.0, 0.123, 0.3, 0.08, 6.4], "1100 to 1200": [0.9, 0.152, 0.1, 0.04, 2.9]}}, "dielectric_response": {"method": "Perturbation theory in r²SCAN+rVV10 by our DFT code, on a shifted 2×2×2 mesh, with the ions' part from the harmonic modes at Γ. One soft mode can dominate that part in a cell, so these are medians over every cell.", "known_error": "These weren't themselves checked against measurements. In 356 oxide cells both constants were a median 2% above those of a method in VASP, whose static constant erred by about 25% against measured oxides. That one was 1.6 to 1.8 times too high for five of nine films with much La or Zr, and only 0.4 to 0.6 of the four highest measured constants, those of Nb₂O₅, SrTa₂O₆, LaLuO₃ and a bismuth borate.", "electronic_dielectric_constant": 3.71, "static_dielectric_constant": 13.9, "mean_born_charges_e": {"Hf": 4.82, "O": -2.23, "Si": 3.54, "Zr": 4.89}}, "run_times": ["r²SCAN+rVV10 relaxation, perturbation theory with a field and Allen–Feldman sums in our DFT code, 6 runs (99 to 102 atoms): 602 to 868 s each on 16 vCPUs (AMD EPYC)."]}